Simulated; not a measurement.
{"formula": "Zr2Co3Ni", "space_group": "R-3m", "property": "orbital make-up of the electronic states", "method": {"name": "r²SCAN, with Löwdin's projections of the states", "program": "our DFT code", "known_error": "In our tests on 61 crystals, our DFT code and VASP agreed within 0.05 eV on a centre and 1 point on a share nine times in ten, but another choice of orbitals often changes a share by 10 to 60% of itself, and typically moves a centre by 0.1 eV, or by 0.3 for an early metal's d and 0.7 for a metal's p."}, "notes": ["Our DFT code projects the states on free atoms' orbitals, made orthogonal by Löwdin's method, and our own script averages over energy, so counts and shares are approximate.", "A shell's centre is the mean energy of the middle 80% of its filled states, over all its element's atoms, and its marks are the means around their 10% and 90% points. Its count includes its share of the bonds, so a formally empty shell has one too.", "Energies are from the Fermi level, and states are counted down to −12 eV, or −17 for Zr 4d. A shell may have gaps between its marks, so its centre is a mean and needn't be a level. Weight in a distant band can pull a mark far out, and the centre too.", "Densities of states are of both spins, and are converged to about 5%, except beside narrow peaks and in dips. Those at the Fermi level are averaged over about 0.1 eV, so beside a steep edge they take in its tail.", "The rest of the states lies in shells that aren't named, such as most elements' outer s, or in no orbital, as between the atoms. Most metals' empty p shells aren't projected on, so their neighbours' counts and shares take in part of that weight.", "The remaining notes are on the crystal's structure and ground state.", "r²SCAN puts the magnetic metals Cr, Fe and Co too low in energy beside many of their compounds, so one that has been made can seem unstable, most of all where that element is among its competing phases.", "r²SCAN can give a metal moments that are too large, or that the real one lacks, and can choose the wrong order."], "structure": {"cell": {"a": 4.823, "c": 12.519}, "sites": [["Zr", "6c", 0, 0, 0.3804], ["Co", "9d", 0.5, 0, 0.5], ["Ni", "3a", 0, 0, 0]], "relaxed_in": "r²SCAN", "starting_structure": "a calculated one from the Alexandria database"}, "values": {"filled_shells": {"Zr 4d": {"electrons_per_atom": 3.2, "centre_eV": -2.61, "lower_mark_eV": -4.8, "upper_mark_eV": -0.5}, "Co 3d": {"electrons_per_atom": 7.7, "centre_eV": -2.68, "lower_mark_eV": -4.3, "upper_mark_eV": -1.0}, "Ni 3d": {"electrons_per_atom": 8.8, "centre_eV": -2.29, "lower_mark_eV": -3.7, "upper_mark_eV": -1.0}}, "states_at_the_fermi_level_per_eV_per_atom": 0.86, "mean_states_per_eV_per_atom_in_ranges_from_the_fermi_level": {"−1.5 to 0 eV": 0.98, "−0.3 to 0 eV": 0.72, "0 to 0.3 eV": 0.99, "0 to 1.5 eV": 1.25}, "shares_at_the_fermi_level_percent": {"Co 3d": 40, "Zr 4d": 37, "Ni 3d": 9, "the rest": 14}, "states_at_the_fermi_level_per_eV_per_atom_of_its_element": {"Zr 4d": 0.95, "Co 3d": 0.69, "Ni 3d": 0.48}}, "ground_state": {"method": "r²SCAN", "program": "our DFT code", "energy_above_hull_meV_per_atom": 36, "magnetic_order": "ferromagnetic"}, "notes_on_the_results": {"notes": ["Within 1.5 eV of the Fermi level the density of states, per eV and atom and averaged over about 0.1 eV, is highest (1.51) at +1.10 eV. Within 1.5 eV of the Fermi level it is lowest (0.54) at −0.45 eV."]}, "run_times": {"this_property": ["Our DFT code, r²SCAN single point with density of states (6 atoms, 9×9×9 k-mesh, 17×17×17 k-mesh for the density of states, spin-polarised): 38 s on 16 vCPUs (AMD EPYC)."]}}